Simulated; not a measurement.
{"formula": "SrLaAuS3", "space_group": "Cmcm", "property": "Seebeck coefficient against doping and temperature", "of": {"carriers": "electrons"}, "method": {"name": "Boltzmann equation at a constant relaxation time, on HSE06's bands with spin–orbit coupling, as our own script fitted them to its levels and r²SCAN's", "program": "The DFT code and BoltzTraP2 26.3.1", "known_error": "In our only tests with gaps over 1 eV in r²SCAN, on three oxides and TiCoSb, whose gaps reach 2.2 eV, it fell short of all 14 measured coefficients, typically by a third. Our checks add no k-points between the lines that a note describes, so a value can occasionally be off by several times what they show, above all where many bands cross near an edge, as in a supercell."}, "notes": ["Each mass is that of one parabolic band with as many electrons and the same conductivity or Seebeck coefficient.", "The values without an axis are for grains of all orientations side by side.", "While one sign of carrier conducts, the coefficient depends on how the relaxation time changes with energy, and not on its length. The second set of values has scattering in proportion to the density of states, which in doped crystals missed measurements by more, nearly always falling short, and sometimes had the wrong sign.", "Doping only moves the Fermi level in the static crystal's bands, which is crude at 10²¹ per cm³. Phonon drag and polarons are left out, and whether the crystal can be so doped or so heated isn't calculated.", "The remaining notes are on the crystal's structure and ground state.", "The gap in r²SCAN is typically 20 to 30% too narrow, by our tests."], "values": {"net_doping_per_cm3": [1e+18, 1e+19, 1e+20, 1e+21], "seebeck_coefficient_microvolt_per_K": {"300 K": [-355, -185, -109, -39], "600 K": [-528, -338, -186, -74], "900 K": [-621, -425, -245, -102]}, "seebeck_coefficient_with_scattering_by_density_of_states_microvolt_per_K": {"300 K": [-282, -101, 19, -19], "600 K": [-397, -204, -48, -37], "900 K": [-480, -284, -110, -49]}, "seebeck_coefficient_by_axis_microvolt_per_K": {"a": {"300 K": [-364, -198, -127, -43], "600 K": [-557, -367, -211, -83], "900 K": [-650, -454, -270, -114]}, "b": {"300 K": [-349, -176, -91, -27], "600 K": [-500, -309, -154, -49], "900 K": [-582, -386, -205, -66]}, "c": {"300 K": [-351, -179, -97, -34], "600 K": [-512, -322, -168, -65], "900 K": [-601, -405, -226, null]}}, "conductivity_over_relaxation_time_1e18_per_ohm_m_s": {"300 K": [0.084, 0.77, 5.0, 29], "600 K": [0.055, 0.53, 4.3, 30], "900 K": [0.042, 0.41, 3.8, 29]}, "conductivity_over_relaxation_time_by_axis_1e18_per_ohm_m_s": {"a": {"300 K": [0.094, 0.87, 6.7, 56], "600 K": [0.072, 0.7, 6.3, 56], "900 K": [0.063, 0.63, 6.0, 55]}, "b": {"300 K": [0.079, 0.72, 4.1, 13], "600 K": [0.045, 0.43, 3.2, 14], "900 K": [0.03, 0.29, 2.5, 13]}, "c": {"300 K": [0.079, 0.72, 4.4, 19], "600 K": [0.048, 0.46, 3.5, 19], "900 K": [0.033, 0.33, 2.9, 19]}}, "fermi_level_above_the_conduction_band_bottom_eV": {"300 K": [-0.04, 0.04, 0.14, 0.35], "600 K": [-0.16, -0.04, 0.1, 0.34], "900 K": [-0.33, -0.15, 0.04, 0.32]}, "conductivity_mass_in_electron_masses": {"300 K": [0.34, 0.37, 0.56, 0.96], "600 K": [0.51, 0.53, 0.65, 0.95], "900 K": [0.67, 0.68, 0.74, 0.98]}, "seebeck_mass_in_electron_masses": {"300 K": [0.34, 0.39, 0.86, 1.3], "600 K": [0.65, 0.69, 0.91, 1.3], "900 K": [0.9, 0.91, 1.0, 1.2]}, "highest_power_factor_over_relaxation_time_1e10_W_per_m_K2_s": {"300 K": 6.3, "600 K": 17, "900 K": 31}, "doping_at_that_power_factor_per_cm3": {"300 K": 2e+20, "600 K": 3e+20, "900 K": 6e+20}, "seebeck_coefficient_at_that_power_factor_microvolt_per_K": {"300 K": -92, "600 K": -126, "900 K": -134}, "with_a_coefficient_of_at_least_100_microvolt_per_K": {"highest_power_factor_over_relaxation_time_1e10_W_per_m_K2_s": {"300 K": 6.2}, "doping_at_that_power_factor_per_cm3": {"300 K": 1e+20}, "seebeck_coefficient_at_that_power_factor_microvolt_per_K": {"300 K": -100}}, "gap_of_these_bands_eV": 2.46}, "structure": {"cell": {"a": 4.126, "b": 13.342, "c": 10.78}, "sites": [["Sr", "4c", 0, 0.2474, 0.25], ["La", "4a", 0, 0, 0], ["Au", "4c", 0, 0.5282, 0.25], ["S", "4c", 0, 0.9107, 0.25], ["S", "8f", 0, 0.3559, 0.569]], "relaxed_in": "r²SCAN", "starting_structure": "a calculated one from the Open Quantum Materials Database"}, "ground_state": {"method": "r²SCAN", "program": "dft", "energy_above_hull_meV_per_atom": 77, "magnetic_order": "none"}, "notes_on_the_results": {"notes": ["The bands are r²SCAN's, corrected by a fit to HSE06's own levels at 52 k-points. Near the edges the fit misses a point that is left out of it by about 12 meV, on average.", "The bands have a gap of 2.46 eV, against a gap of 1.90 eV in r²SCAN with spin–orbit coupling. HSE06 places f bands only roughly, so these results would be unreliable if the narrow f bands of La lay near a band edge, which this calculation doesn't tell.", "Within 0.3 eV of their bottom, the conduction bands have minima at Γ (one valley), at the zone-boundary point k = (0, 1, 0) (one valley, 0.13 eV higher) and at the zone-boundary point k = (0, 1, 0.5) (one valley, 0.23 eV higher). Here k is in the reciprocal axes of the conventional cell. Valleys with a barrier of under 15 meV between them count as one. Where two bands cross, the interpolation can make the crossing look like a valley.", "The sums count the calculated bands' states within 1.2 eV of the band edges, with BoltzTraP2's limit on the Fermi function's argument (fd._FD_XMAX) set to 60. For the second set, our script finds the mean squared velocity at each energy in bins of 0.005 meV, on up to eight randomly shifted k-meshes.", "BoltzTraP2 interpolated the bands from 339 k-points that symmetry leaves distinct, and misses further points near the edges by about 2 meV. The crystal's lattice planes lie up to 10.8 Å apart, so each k-point near a band edge was put on a line of 12 across the zone, at right angles to those planes. As a check, the sums were repeated with lines of half as many, and with a Fourier series that is smoother from one line to the next, each time with other random shifts. That changes the given tables of Seebeck coefficients and conductivities by 5% or less, with a coefficient's size taken as at least 86 μV/K and at most 500. Any that it changes by over 5%, or doesn't give, is null, as is an axis's coefficient wherever its conductivity is. So is any mass or power factor that rests on one, or itself changes by over 10%, or whose best doping isn't settled.", "The highest power factor is sought among the dopings of 10¹⁷ to 10²¹ per cm³ that give the coefficient the carriers' own sign, and leave the Fermi level within 0.5 eV of the gap. At 300 K its coefficient is under 100 μV/K in size, so the carriers' own conduction of heat would leave a poor thermoelectric."]}, "run_times": {"this_property": ["r²SCAN+SOC single point with band energies, 5 runs (12 atoms, 48 k-points): from 20 s (bands at 6 k-points) to 50 s (bands at 61 k-points) on 16 vCPUs (Intel Xeon), summing to 3.0 min.", "Gaussian-process model of a hybrid's correction to the bands, 4 runs: 1 to 2 s each on 4 vCPUs (AMD EPYC), summing to 6 s.", "HSE06+SOC single point with band energies, 3 runs (12 atoms, 12 k-points, light settings): from 2.8 min (bands at 14 k-points) to 3.8 min (bands at 18 k-points) on 16 vCPUs (Intel Xeon), summing to 10 min.", "r²SCAN+SOC single point with band energies, 2 runs (12 atoms, 48 k-points, bands at 113 k-points): 1.9 to 3.3 min each on 16 vCPUs (Intel Xeon).", "BoltzTraP2, band interpolation and Boltzmann transport, 3 runs (12 atoms, 11 bands): from 9 s (203 irreducible k-points) to 13 s (339 irreducible k-points) on 4 vCPUs (AMD EPYC), summing to 31 s.", "BoltzTraP2, band interpolation and search for valleys (12 atoms, 11 bands, 119 irreducible k-points): 4 s on 4 vCPUs (AMD EPYC).", "Together these used 4.9 vCPU-hours."]}}